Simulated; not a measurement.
{"formula": "Rb3BP2", "space_group": "C2/c", "property": "lattice thermal conductivity", "of": {"temperature_K": 300}, "method": {"name": "the phonons' Boltzmann equation with three-phonon, four-phonon and isotope scattering, and wave-like tunnelling between branches, on forces from r²SCAN+rVV10", "program": "The DFT code, phono3py 4.13 and FourPhonon 1.3, with our own scripts for the force constants", "known_error": "In our test of r²SCAN near 300 K on 7 crystals with such strongly damped phonons, it was typically a factor of 1.4 from the measured value, and mostly too low."}, "notes": ["The conductivity is a mean over directions, for the perfect lattice as it is at 0 K, whether or not that survives to this temperature.", "The force constants were fitted to the forces in 118 randomly displaced supercells, with Born charges found by perturbation theory with r²SCAN.", "The strongest bonds set the cubic forces' share, which says little of a loosely held atom.", "The carriers' medians are weighted by the heat that each mode carries, and that of the free path needn't be the product of the other two. These medians follow whichever modes still carry the heat, so more scattering can raise them.", "Branches are counted from the lowest at each wavevector.", "The phonons' mesh has 686 wavevectors, and a listed mode's share of the heat is that of all its equivalent wavevectors together. The modes nearest Γ also stand for the longer waves that the mesh misses, so their shares, and those of the lowest frequencies, depend on the mesh.", "Tunnelling between branches is in the conductivity, and is left out of the shares of the heat and of the medians.", "An element's sites are numbered in the order in which the structure lists them.", "Wavevectors q are in the reciprocal axes of the conventional cell.", "The remaining notes are on the crystal's structure and ground state.", "The gap in r²SCAN+rVV10 is typically 20 to 30% too narrow, by our tests."], "caution": "Some of these results are doubtful; see the notes after them.", "values": {"conductivity_W_per_m_K": 0.73, "conductivity_by_axis_W_per_m_K": {"a": 0.84, "b": 0.57, "c": 0.82}, "principal_conductivities_W_per_m_K": [0.57, 0.73, 0.88], "isotopically_pure_conductivity_W_per_m_K": 0.73, "conductivity_in_100_nm_grains_W_per_m_K": 0.59, "conductivity_by_axis_within_one_100_nm_grain_W_per_m_K": {"a": 0.68, "b": 0.46, "c": 0.66}, "frequency_below_which_heat_is_carried_in_100_nm_grains_cm-1": {"50%": 30, "90%": 74}, "percent_of_heat_by_the_lowest_three_branches_in_100_nm_grains": 73, "lattice_thermal_diffusivity_mm2_per_s": 0.63, "isochoric_heat_capacity_MJ_per_m3_K": 1.16, "heat_carriers": {"median_free_path_nm": 17, "median_speed_km_per_s": 1.9, "median_lifetime_ps": 8.9, "percent_of_heat_capacity_that_carries_half_the_heat": 0.57}, "frequency_below_which_heat_is_carried_cm-1": {"50%": 25, "90%": 67}, "percent_of_heat_by_frequency_cm-1": {"0 to 20": 33, "20 to 30": 26, "30 to 40": 18, "40 to 50": 6, "50 to 60": 4, "60 to 70": 4, "70 to 80": 2, "80 to 90": 1, "90 to 100": 1, "over 100": 5}, "percent_of_heat_by_branch": {"1": 21, "2": 31, "3": 27, "4": 3, "5": 2, "6": 1, "7 to 36": 15}, "modes_that_carry_the_most_heat": [{"branch": 3, "at": "q = (1/7, 0, −1/7)", "equivalent_wavevectors": 2, "frequency_cm-1": 23, "speed_km_per_s": 3.7, "lifetime_ps": 25, "percent_of_heat": 3.4}, {"branch": 1, "at": "q = (0, 0, 1/7)", "equivalent_wavevectors": 2, "frequency_cm-1": 11, "speed_km_per_s": 2.4, "lifetime_ps": 58, "percent_of_heat": 3.3}, {"branch": 3, "at": "q = (0, 1/7, 0)", "equivalent_wavevectors": 2, "frequency_cm-1": 16, "speed_km_per_s": 3.1, "lifetime_ps": 29, "percent_of_heat": 2.8}, {"branch": 2, "at": "q = (1/7, 0, 0)", "equivalent_wavevectors": 2, "frequency_cm-1": 12, "speed_km_per_s": 2.3, "lifetime_ps": 53, "percent_of_heat": 2.6}, {"branch": 3, "at": "q = (0, 0, 1/7)", "equivalent_wavevectors": 2, "frequency_cm-1": 18, "speed_km_per_s": 3.3, "lifetime_ps": 22, "percent_of_heat": 2.3}, {"branch": 3, "at": "q = (0, 1/7, 1/7)", "equivalent_wavevectors": 4, "frequency_cm-1": 25, "speed_km_per_s": 3.3, "lifetime_ps": 12, "percent_of_heat": 2.2}, {"branch": 3, "at": "q = (1/7, 0, 0)", "equivalent_wavevectors": 2, "frequency_cm-1": 16, "speed_km_per_s": 3.0, "lifetime_ps": 24, "percent_of_heat": 2.1}, {"branch": 3, "at": "q = (1/7, 1/7, 0)", "equivalent_wavevectors": 4, "frequency_cm-1": 24, "speed_km_per_s": 3.2, "lifetime_ps": 12, "percent_of_heat": 2.0}], "heat_capacity_weighted_anharmonic_linewidth_percent_of_frequency": 5.8, "cubic_forces_at_classical_thermal_displacements_percent_of_harmonic": 23, "four_phonon_percent_of_heat_carrying_phonons_scattering": 15, "tunnelling_percent_of_conductivity": 19}, "structure": {"cell": {"a": 9.472, "b": 9.154, "c": 9.412, "beta": 110.79}, "sites": [["Rb", "4e", 0, 0.1545, 0.25], ["Rb", "8f", 0.2069, 0.4493, 0.9836], ["B", "4e", 0, 0.7829, 0.25], ["P", "8f", 0.1221, 0.22, 0.6447]], "relaxed_in": "r²SCAN+rVV10", "starting_structure": "a measured one from the Crystallography Open Database"}, "ground_state": {"method": "r²SCAN+rVV10", "program": "dft", "energy_above_hull_meV_per_atom": 0, "magnetic_order": "none"}, "notes_on_the_results": {"notes": ["The direction of the lowest principal value lies along b.", "The conductivity would be 14% higher without four-phonon scattering, and unchanged in the relaxation-time approximation.", "Our own correction for the longest sound waves, which phono3py's mesh samples poorly, gives 13% of the conductivity.", "The grains' walls are taken to scatter every phonon. The conductivity in grains includes 0.14 W/(m K) of tunnelling, which was calculated again with the walls' scattering added to the modes' widths. The values by axis within one grain include tunnelling.", "Tunnelling isn't calculated again for the mean values without four-phonon scattering and with one isotope of each element, but is held at 0.13 W/(m K).", "By the fitted force constants, the lowest optical mode at Γ is 49 cm⁻¹, with 94% of its kinetic energy on Rb (54% on Rb2 and 40% on Rb1); and the lowest mode of the waves that double the cell, at q = (0, 0, 1/2), is 33 cm⁻¹, with 82% of its kinetic energy on Rb (47% on Rb2 and 35% on Rb1) and 16% on P. Under 40 cm⁻¹ the fit can be off by tens of cm⁻¹, and can hide a weak instability. A mode can be low because its atoms are heavy, so these shares needn't show which atom is held most loosely.", "At 300 K its phonons are strongly damped. Heat then also shifts their frequencies, which is left out, and can change the value by a third or more.", "A separate calculation of its harmonic spectrum, by frozen waves, found no imaginary mode at its own wavevectors."]}, "run_times": {"this_property": ["Drawing of randomly displaced supercells: 1 s on 4 vCPUs (AMD EPYC).", "r²SCAN+rVV10 single point, 122 runs: from 7 s (48 atoms, 6 k-points) to 25 s (60 atoms, 2×2×2 k-mesh) on 16 vCPUs (AMD EPYC), summing to 29 min.", "r²SCAN DFPT permittivity and Born charges with their ground state (12 atoms, 45 k-points, further k-points of its own for the field's response): 33 s on 16 vCPUs (AMD EPYC).", "phono3py and FourPhonon, phonon Boltzmann transport with three-phonon scattering and randomly sampled four-phonon processes, after a fit of force constants to given forces (12 atoms, 686 three-phonon q-points): 7.2 min on 16 vCPUs (AMD EPYC).", "Together these used 9.7 vCPU-hours."]}}